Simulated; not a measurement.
{"formula": "FrTi3F9", "space_group": "C2/m", "property": "Bader charges", "method": {"name": "r²SCAN+U (U = 1.4 eV on Ti), with Bader's analysis of the density", "program": "our DFT code", "known_error": "In our tests on over 100 crystals, our DFT code's and VASP's mean charges of an element differed by 0.01 e in the median, and by about 0.3 e at most, in perchlorates, where our DFT code's match a calculation with all the electrons."}, "notes": ["A Bader charge is not an oxidation state: in a salt it's usually smaller, and in an alloy it also counts how the atoms share the space.", "Our own script averages the atoms' charges, and gives any maximum of the density on a bond between two like atoms of a non-metal or metalloid to those atoms.", "Electrons between the atoms, as in an electride, count as an atom's unless the density has a maximum there.", "The values leave out spin–orbit coupling.", "The remaining notes are on the crystal's structure and ground state.", "Nearly all the compounds of Fr from which the hull is built are copies of like elements' compounds, so a missing competing phase is likelier than usual.", "r²SCAN+U can choose the wrong magnetic order, or give one to a crystal that really has none.", "A U can give moments to a compound with one d electron that really has none, as it does the metal SrVO₃, and VO₂, whose ions really pair.", "With a U, an order of the d orbitals can distort a crystal far more than it really does."], "caution": "The crystal's structure or ground state is in some doubt; see the notes after the results.", "structure": {"cell": {"a": 7.734, "b": 13.357, "c": 3.971, "beta": 90.89}, "sites": [["Fr", "2a", 0, 0, 0], ["Ti", "2d", 0, 0.5, 0.5], ["Ti", "4f", 0.25, 0.25, 0.5], ["F", "2b", 0, 0.5, 0], ["F", "4e", 0.25, 0.25, 0], ["F", "4h", 0, 0.204, 0.5], ["F", "8j", 0.1987, 0.3985, 0.506]], "relaxed_in": "r²SCAN+U (U = 1.4 eV on Ti)", "starting_structure": "a guess, made by putting other elements into another crystal's structure, with its cell estimated from like compounds, by learned potentials and a fit to DFT's volumes"}, "values": {"mean_charges_e": {"Fr": 0.96, "Ti": 2.07, "F": -0.8}, "mean_basin_volumes_Å3": {"Fr": 38.4, "Ti": 8.8, "F": 15.4}}, "ground_state": {"method": "r²SCAN+U", "program": "our DFT code", "energy_above_hull_meV_per_atom": 0, "magnetic_order": "ferromagnetic", "kind_of_order_is_decided_in_this_method": false}, "notes_on_the_results": {"notes": ["The remaining notes are on the crystal's structure and ground state.", "The crystal's relaxation began in space group P6/mmm with 13 atoms in the primitive cell, and didn't keep that symmetry.", "The magnetic order is undecided, since the lowest states are too close to rank with confidence.", "The crystal comes out as a metal with its U, which suits insulators: a U favours moments, and an order of charges or orbitals that would open a gap can be missed."]}, "run_times": {"this_property": ["Our DFT code, r²SCAN+U single point with Bader charges (13 atoms, 448 k-points, spin-polarised): 45 s on 16 vCPUs (AMD EPYC)."]}}